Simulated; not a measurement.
{"property": "hyperfine couplings of a paramagnetic defect, as ESR and ENDOR would see them", "host": "β-Ga₂O₃", "formula": "Ga2O3", "defect": "C on a site of O", "symbol": "C_O", "charge": 1, "spin_S": "1/2", "lies_on": "site 3 of O's 3 kinds (3 Ga at a mean 1.87 Å in the crystal)", "method": "Every coupling is calculated by DFT, and not measured, in the plane-wave PAW program VASP 6.6.1 (a patched build), with the tensors as in Szász, Hornos, Marsman and Gali (Phys. Rev. B 88, 075202). Each is under its method's name: the screened hybrid HSE06; DD-PBE0, an unscreened hybrid with a share of 1/ε∞ = 0.265 of exact exchange (with ε∞ from r²SCAN in our DFT code); the meta-GGA r²SCAN; or the GGA PBEsol. With less exact exchange a trapped carrier tends to spread further. The cell has 170 sites, on r²SCAN's lattice from our DFT code, with the Γ point alone, a cutoff of 405 eV and the PAW files C, Ga_d_GW and O. The starting structure and the spin came from an earlier search over sites, shapes and spins, in r²SCAN and HSE06 in our DFT code. HSE06 relaxed it at that spin, aiming at forces under 0.05 eV/Å. Each method was then made self-consistent at that one structure and spin, from HSE06's orbitals. The contact term includes VASP's perturbative term for the core's polarisation at C and O, which VASP finds with a GGA's potential in every method. It leaves out the frozen core's polarisation at Ga. The calculation is scalar-relativistic, with no spin–orbit coupling, and so has no g shift and no orbital term. It has no vibrations either. Nuclear spins, moments and abundances are from EasySpin's table, after Stone (IAEA INDC(NDS)-0658 and 0650).", "lab_check": "For nuclei other than transition-metal guests' own, the method passed its check against 73 measured couplings of 45 centres: HSE06's median error in a coupling's size was 7%, with 65 within 30%. DD-PBE0's was 7%, r²SCAN's 10% and PBEsol's 19%. HSE06's median error in 16 measured quadrupole couplings' sizes was 8%, and 58 of 71 centres had the point group of their source's model. Signs weren't checked, and many of the measured values were read from abstracts or from others' tables. Another 8 measured centres have no finished calculation.", "known_error": "In tests in HSE06 on a few centres, the largest coupling of the atom with the most spin changed by up to 7% in a cell twice as large (5 centres, in SiC, AlN, Si₃N₄ and HfO₂), by up to 3% with a higher cutoff and finer grids (9 centres), and by under 1% when relaxed further (10). In the first two of those tests, weaker couplings changed by up to 11% and 6%. All of those were at the Γ point. For five more centres in smaller cells of InGaZnO₄, In₂O₃ and ZnO, three of them at a mean-value point, the higher cutoff and finer grids changed none by over 4%. In narrower gaps the spin reaches further, and the errors are larger: for Se⁺ in Si, in PBEsol, 512 sites on a mesh changed the nearest Si's coupling by about 20%, and a weaker one by over a factor of two. Each PAW file was tested on a few small radicals or free ions, against all-electron X2C in PySCF in the same functional, with the coupling's operator by our own code. Each isotope below has VASP's error in a for the worst test with s-like spin, and for the worst with pure p or d spin, whose a comes from polarisation alone, where there was such a test. Those errors are percentages of the all-electron HSE06 value, and a positive one lies on the side away from zero. With p or d spin, much of r²SCAN's and PBEsol's difference from HSE06 in a is this error in the core's treatment, so b and the atoms' spins compare the functionals more fairly. The field gradients weren't tested in that way. Quadrupole couplings of B, Zn, Ga, Ge and In may be somewhat off. Searching 61 defects again, with three times the random moves, found a lower state at 7 of their 183 stable charges (4%).", "definitions": "Couplings are for H = S·A·I, with the state's whole spin S, and include the sign of the isotope's magnetic moment. The isotropic part a is the contact term. The axial part b is half of the dipolar principal value of largest size, so an axial tensor has a + 2b along its axis and a − b across it. At g = 2, 28.0 MHz splits a line by 1 mT. Vzz is the electric field gradient's principal value of largest size, and η is |Vxx − Vyy|/|Vzz|. In the methods other than HSE06, b and Vzz are from the principal values whose axes lie nearest to HSE06's. An atom's spin is the net spin, in electrons, of all the space that is nearer to it than to any other atom, so a vacancy's is shared among its neighbours. The parts by angular momentum are those within its PAW sphere, which misses much of a diffuse orbital and can take in some of a neighbour's. Places are in Å from the defect's middle. They and the axes are in the Cartesian frame of the primitive cell below. A small v is a vacancy.", "notes": ["In the search this charge was never the lowest, at any Fermi level in the gap, so it would be seen only out of equilibrium, as after light or irradiation."], "structure_in_HSE06": {"in_words": "One C lies 0.74 Å from a 3-fold site of O, with 1 O at 1.45 Å and 3 Ga at 1.97 to 2.27 Å.", "atoms_as_element_x_y_z_spin": ["C 0.00 0.00 0.00 0.61", "O 0.19 0.00 -1.43 0.06", "Ga 0.78 -1.56 0.91 0.02", "Ga 0.77 1.57 0.92 0.02", "Ga -2.23 0.01 0.38 0.08"]}, "spin_on_all_atoms_by_element": {"HSE06": {"C": 0.61, "Ga": 0.12, "O": 0.27}, "DD-PBE0": {"C": 0.61, "Ga": 0.12, "O": 0.27}, "r²SCAN": {"C": 0.6, "Ga": 0.11, "O": 0.29}, "PBEsol": {"C": 0.54, "Ga": 0.12, "O": 0.33}}, "isotopes": {"¹³C": {"I": "1/2", "γ/2π_MHz/T": 10.708, "natural_abundance_percent": 1.07, "tests_on_radicals": {"with s-like spin": {"all_electron_a_in_HSE06_MHz": 288, "VASP's_error_percent": {"HSE06": 1, "r²SCAN": 9, "PBEsol": 5}}, "with pure p spin": {"all_electron_a_in_HSE06_MHz": 83.2, "VASP's_error_percent": {"HSE06": 5, "r²SCAN": 40, "PBEsol": 19}}, "VASP's_error_in_b_in_HSE06_percent": 3}}, "⁶⁹Ga": {"I": "3/2", "γ/2π_MHz/T": 10.248, "Q_barn": 0.171, "natural_abundance_percent": 60.108, "tests_on_radicals": {"with s-like spin": {"all_electron_a_in_HSE06_MHz": 1783, "VASP's_error_percent": {"HSE06": -1, "r²SCAN": -3, "PBEsol": 0}}, "with pure p spin": {"all_electron_a_in_HSE06_MHz": -310, "VASP's_error_percent": {"HSE06": 22, "r²SCAN": 31, "PBEsol": 5}}, "VASP's_error_in_b_in_HSE06_percent": -2}}, "¹⁷O": {"I": "5/2", "γ/2π_MHz/T": -5.774, "Q_barn": -0.0256, "natural_abundance_percent": 0.038, "tests_on_radicals": {"with s-like spin": {"all_electron_a_in_HSE06_MHz": -275, "VASP's_error_percent": {"HSE06": 3, "r²SCAN": 15, "PBEsol": 6}}, "with pure p spin": {"all_electron_a_in_HSE06_MHz": -58.8, "VASP's_error_percent": {"HSE06": 5, "r²SCAN": 69, "PBEsol": 19}}, "VASP's_error_in_b_in_HSE06_percent": 2}}}, "about_the_shells": "No symmetry was imposed on the runs. The approximate point group has those of the crystal's operations that keep the nearby atoms within 0.07 Å (0.2 Å in a flexible network, if its bonds match), and the main spins and their couplings within 15%, in HSE06 or on a mesh if one was run. Spins and tensors are averaged over it, since the supercell and its k-point often have less symmetry than the defect. Where they split like nuclei by more than that, the group found is too low. A shell is the nuclei of one element that lie about as far from the defect's middle and whose principal values match within about 5% of the largest, by symmetry or by chance. Its values are their mean, and its place, neighbours and axis are those of one of them. Only the defect's own atoms, those with the most spin and the most strongly coupled are given, and none that lies nearly as close to the defect's image in the next cell. The values are for one frozen structure, whose spin can be gathered on fewer atoms than ESR finds. A real centre that hops or tunnels between like distortions shows their average, and one on another of the host's sites may differ.", "approximate_point_group": "Cs", "shells": [{"nucleus": "¹³C", "count": 1, "role": "the defect's own and the one with the most spin in HSE06", "place_Å": "0.00 0.00 0.00", "neighbours": "1 O at 1.45 Å and 3 Ga at 1.97 to 2.27 Å", "spin_on_each_atom": {"HSE06": 0.609, "DD-PBE0": 0.613, "r²SCAN": 0.599, "PBEsol": 0.542}, "spin_in_its_sphere_in_HSE06": {"s": 0.023, "p": 0.325}, "isotropic_a_MHz": {"HSE06": 86.1, "DD-PBE0": 86.5, "r²SCAN": 147, "PBEsol": 74.8}, "core's_part_of_a_in_HSE06_MHz": -68.4, "axial_b_MHz": {"HSE06": 60.6, "DD-PBE0": 60.8, "r²SCAN": 61.9, "PBEsol": 53.6}, "principal_values_in_HSE06_MHz": [207, 27.9, 23.1], "axis_of_b_in_HSE06": "1.00 0.00 0.05"}, {"nucleus": "⁶⁹Ga", "count": 1, "place_Å": "-2.23 0.01 0.38", "from_the_nearest_atom_with_the_most_spin_Å": 2.27, "neighbours": "5 O at 1.91 to 2.10 Å and 1 C at 2.27 Å", "spin_on_each_atom": {"HSE06": 0.075, "DD-PBE0": 0.076, "r²SCAN": 0.07, "PBEsol": 0.072}, "spin_in_its_sphere_in_HSE06": {"s": 0.013, "p": 0.033, "d": 0.023}, "isotropic_a_MHz": {"HSE06": 220, "DD-PBE0": 220, "r²SCAN": 195, "PBEsol": 264}, "axial_b_MHz": {"HSE06": 29.6, "DD-PBE0": 29.9, "r²SCAN": 28.7, "PBEsol": 27.0}, "principal_values_in_HSE06_MHz": [279, 192, 188], "axis_of_b_in_HSE06": "0.99 0.00 -0.14", "quadrupole_coupling_eQVzz/h_MHz": {"HSE06": 11.7, "DD-PBE0": 11.8, "r²SCAN": 11.0, "PBEsol": 10.4}, "η_in_HSE06": 1.0}, {"nucleus": "⁶⁹Ga", "count": 1, "place_Å": "2.50 0.00 -1.65", "from_the_nearest_atom_with_the_most_spin_Å": 2.99, "neighbours": "5 O at 1.90 to 2.07 Å", "spin_on_each_atom": {"HSE06": 0.005, "DD-PBE0": 0.004, "r²SCAN": 0.005, "PBEsol": 0.006}, "spin_in_its_sphere_in_HSE06": {"s": 0.002, "p": 0.002, "d": 0.001}, "isotropic_a_MHz": {"HSE06": 30.9, "DD-PBE0": 30.5, "r²SCAN": 37.7, "PBEsol": 43.8}, "axial_b_MHz": {"HSE06": 1.96, "DD-PBE0": 1.95, "r²SCAN": 2.12, "PBEsol": 2.33}, "principal_values_in_HSE06_MHz": [34.9, 29.1, 28.9], "axis_of_b_in_HSE06": "0.98 0.00 -0.19", "quadrupole_coupling_eQVzz/h_MHz": {"HSE06": 24.4, "DD-PBE0": 24.5, "r²SCAN": 23.4, "PBEsol": 22.7}, "η_in_HSE06": 0.44}, {"nucleus": "¹⁷O", "count": 1, "place_Å": "0.19 0.00 -1.43", "from_the_nearest_atom_with_the_most_spin_Å": 1.45, "neighbours": "1 C at 1.45 Å and 2 Ga at 1.99 to 2.00 Å", "spin_on_each_atom": {"HSE06": 0.063, "DD-PBE0": 0.063, "r²SCAN": 0.062, "PBEsol": 0.066}, "spin_in_its_sphere_in_HSE06": {"s": 0.001, "p": 0.043}, "isotropic_a_MHz": {"HSE06": -6.16, "DD-PBE0": -6.22, "r²SCAN": -15.4, "PBEsol": -2.7}, "core's_part_of_a_in_HSE06_MHz": 8.12, "axial_b_MHz": {"HSE06": -11.8, "DD-PBE0": -11.8, "r²SCAN": -10.9, "PBEsol": -11.4}, "principal_values_in_HSE06_MHz": [-29.8, 6.53, 4.81], "axis_of_b_in_HSE06": "0.99 0.00 -0.13", "quadrupole_coupling_eQVzz/h_MHz": {"HSE06": -7.4, "DD-PBE0": -7.43, "r²SCAN": -7.41, "PBEsol": -6.86}, "η_in_HSE06": 0.01}, {"nucleus": "¹⁷O", "count": 2, "place_Å": "-2.00 -1.54 -1.02", "from_the_nearest_atom_with_the_most_spin_Å": 2.72, "neighbours": "4 Ga at 1.83 to 2.10 Å", "spin_on_each_atom": {"HSE06": 0.043, "DD-PBE0": 0.042, "r²SCAN": 0.045, "PBEsol": 0.049}, "spin_in_its_sphere_in_HSE06": {"s": 0.002, "p": 0.036}, "isotropic_a_MHz": {"HSE06": -13.4, "DD-PBE0": -13.6, "r²SCAN": -14.7, "PBEsol": -10.2}, "core's_part_of_a_in_HSE06_MHz": 6.04, "axial_b_MHz": {"HSE06": -7.52, "DD-PBE0": -7.49, "r²SCAN": -7.88, "PBEsol": -8.13}, "principal_values_in_HSE06_MHz": [-28.4, -5.97, -5.81], "axis_of_b_in_HSE06": "0.28 0.67 0.69", "quadrupole_coupling_eQVzz/h_MHz": {"HSE06": -2.57, "DD-PBE0": -2.57, "r²SCAN": -2.48, "PBEsol": -2.5}, "η_in_HSE06": 0.13}, {"nucleus": "⁶⁹Ga", "count": 2, "place_Å": "0.77 1.57 0.92", "from_the_nearest_atom_with_the_most_spin_Å": 1.97, "neighbours": "3 O at 1.83 to 1.91 Å and 1 C at 1.97 Å", "spin_on_each_atom": {"HSE06": 0.016, "DD-PBE0": 0.016, "r²SCAN": 0.013, "PBEsol": 0.017}, "spin_in_its_sphere_in_HSE06": {"p": 0.005, "d": 0.009}, "isotropic_a_MHz": {"HSE06": -9.79, "DD-PBE0": -10.1, "r²SCAN": -27.1, "PBEsol": -9.52}, "axial_b_MHz": {"HSE06": 10.6, "DD-PBE0": 10.6, "r²SCAN": 10.0, "PBEsol": 9.6}, "principal_values_in_HSE06_MHz": [-22.1, -18.6, 11.3], "axis_of_b_in_HSE06": "-0.04 0.96 0.29", "quadrupole_coupling_eQVzz/h_MHz": {"HSE06": -33.3, "DD-PBE0": -33.4, "r²SCAN": -32.5, "PBEsol": -31.9}, "η_in_HSE06": 0.6}, {"nucleus": "¹⁷O", "count": 2, "place_Å": "2.23 1.54 -0.30", "from_the_nearest_atom_with_the_most_spin_Å": 2.73, "neighbours": "4 Ga at 1.91 to 2.07 Å", "spin_on_each_atom": {"HSE06": 0.027, "DD-PBE0": 0.027, "r²SCAN": 0.03, "PBEsol": 0.032}, "spin_in_its_sphere_in_HSE06": {"s": 0.001, "p": 0.023}, "isotropic_a_MHz": {"HSE06": -8.61, "DD-PBE0": -8.75, "r²SCAN": -9.53, "PBEsol": -5.74}, "core's_part_of_a_in_HSE06_MHz": 3.84, "axial_b_MHz": {"HSE06": -4.84, "DD-PBE0": -4.79, "r²SCAN": -5.3, "PBEsol": -5.3}, "principal_values_in_HSE06_MHz": [-18.3, -3.85, -3.7], "axis_of_b_in_HSE06": "0.72 0.40 -0.57", "quadrupole_coupling_eQVzz/h_MHz": {"HSE06": -1.78, "DD-PBE0": -1.78, "r²SCAN": -1.73, "PBEsol": -1.72}, "η_in_HSE06": 0.3}, {"nucleus": "¹⁷O", "count": 2, "place_Å": "-2.37 -1.50 1.54", "from_the_nearest_atom_with_the_most_spin_Å": 3.2, "neighbours": "3 Ga at 1.84 to 1.96 Å", "spin_on_each_atom": {"HSE06": 0.025, "DD-PBE0": 0.025, "r²SCAN": 0.027, "PBEsol": 0.032}, "spin_in_its_sphere_in_HSE06": {"s": 0.001, "p": 0.022}, "isotropic_a_MHz": {"HSE06": -5.0, "DD-PBE0": -5.06, "r²SCAN": -5.87, "PBEsol": -4.13}, "core's_part_of_a_in_HSE06_MHz": 3.69, "axial_b_MHz": {"HSE06": -4.68, "DD-PBE0": -4.65, "r²SCAN": -5.0, "PBEsol": -5.39}, "principal_values_in_HSE06_MHz": [-14.4, -0.44, -0.21], "axis_of_b_in_HSE06": "0.67 0.64 -0.36", "quadrupole_coupling_eQVzz/h_MHz": {"HSE06": 5.35, "DD-PBE0": 5.34, "r²SCAN": 5.17, "PBEsol": 5.23}, "η_in_HSE06": 0.3}], "agreement_between_methods": {"about": "Each is against HSE06. The overlap is 1 − Σ|s − s′|/Σ(|s| + |s′|) over all atoms, and is 1 where their spins are the same. The counts and the mean are over the shells above that have a principal value of 5 MHz or more in HSE06, and the mean is of the changes' sizes, in the principal value whose axis lies nearest to that of HSE06's largest. DD-PBE0 has nearly HSE06's share of exact exchange in this host, so their agreement is little test.", "DD-PBE0": {"overlap_of_the_atoms'_spins": 1.0, "shells_with_the_same_sign_of_a": "8 of 8", "same_strongest_shell": true, "mean_change_in_the_largest_principal_value_percent": 1}, "r²SCAN": {"overlap_of_the_atoms'_spins": 0.98, "shells_with_the_same_sign_of_a": "8 of 8", "same_strongest_shell": false, "mean_change_in_the_largest_principal_value_percent": 24}, "PBEsol": {"overlap_of_the_atoms'_spins": 0.93, "shells_with_the_same_sign_of_a": "8 of 8", "same_strongest_shell": true, "mean_change_in_the_largest_principal_value_percent": 13}}, "host_crystal": {"space_group": "C2/m", "primitive_cell_Å": ["0.0000 3.0398 0.0000", "-1.3888 0.0000 5.6410", "6.1283 -1.5199 0.0022"], "supercell_matrix": [[-2, -2, -1], [-4, 1, 0], [1, -1, -2]], "nearest_image_Å": 12.6}, "run_times": ["a rough start in PBEsol or PBEsol+U, an HSE06 relaxation, and the couplings in HSE06 and then in the three other methods, in VASP (170 atoms): 5,957 s on 32 vCPUs (AMD EPYC)."]}